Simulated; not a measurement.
{"formula": "SrPt5Ga3", "space_group": "Cmcm", "property": "optical response and colour of a metal", "method": {"name": "r²SCAN", "program": "dft", "known_error": "In our tests on 21 metals, its reflectance near 633 nm missed the measured one by 4 percentage points in the median, but by 19 to 28 in copper, TiN and AuAl₂, and in an earlier test by 38 in VN."}, "notes": ["The spectrum is that of independent particles, without local fields or spin–orbit coupling. The free electrons' damping isn't calculated, but taken as 0.1 eV. The transitions between bands are smeared by 0.1 eV, and their lifetimes, which would smooth peaks and dips, are left out.", "A reflectance is a flat surface's at normal incidence, and the colour is that of its mirror reflection in daylight. They and ε are means over polarisations. The film is free-standing and has that mean ε, and the sunlight is AM1.5G. The sphere is far smaller than the wavelength, and a value for a range is a mean over photon energy.", "The lowest plasmon is taken as the first energy at which ε₁ rises through zero with an ε₂ under 2, or under 5 if that zero is sharp. The strongest peak of energy loss can lie far higher. Over 8 eV ε₁ often grazes zero, so the plasmon can be many eV wide, and another zero could have counted. Its energy hasn't been tested against measurement."], "structure": {"cell": {"a": 4.062, "b": 12.932, "c": 12.696}, "sites": [["Sr", "4c", 0, 0.1666, 0.25], ["Pt", "4a", 0, 0, 0], ["Pt", "8f", 0, 0.199, 0.572], ["Pt", "8f", 0, 0.4499, 0.1431], ["Ga", "4c", 0, 0.8947, 0.25], ["Ga", "8f", 0, 0.3815, 0.5432]], "relaxed_in": "r²SCAN", "starting_structure": "a calculated one from the Alexandria database"}, "values": {"unscreened_plasma_energy_of_free_electrons_eV": 3.51, "least_unscreened_plasma_energy_over_polarisations_eV": 2.97, "polarisation_of_plasmon_and_onset": "along a", "lowest_plasmon_eV": 13.45, "interband_onset_eV": null, "reflectance_percent": {"450 nm": 52, "550 nm": 55, "633 nm": 58, "650 nm": 57}, "permittivity_at_633_nm": {"ε1": -4.0, "ε2": 19}, "interband_ε2": {"0.5 eV": 74, "0.75 eV": 58, "1 eV": 46, "1.25 eV": 27, "1.5 eV": 20, "2 eV": 18, "3 eV": 11, "5 eV": 4.9}, "plasmonic_quality_−ε1/ε2_at_633_nm": 0.21, "colour_CIELAB": {"L*": 79, "a*": 0, "b*": 3, "C*": 3}, "sunlight_absorbed_by_an_opaque_piece_percent": 39, "daylight_through_a_10_nm_film_percent": 27, "width_of_hyperbolic_range_eV": 0.0, "absorption_of_a_small_sphere_in_water_um2_per_um3": {"400 to 700 nm": 19, "700 to 1350 nm": 5.6}, "mean_interband_ε2_from_800_to_2500_nm": 43}, "ground_state": {"method": "r²SCAN", "program": "dft", "energy_above_hull_meV_per_atom": 71, "magnetic_order": "none"}, "notes_on_the_results": {"notes": ["The free electrons' plasma energy is 3.51 eV (3.8 along a, 3.0 along b and 3.7 along c). The plasmon is given for light polarised along a, where the crystal conducts best. That polarisation's ε₁ first rises through zero at 5.04 eV, but with an ε₂ of 4.9 that is too damped to count as a plasmon. With such a loss a zero counts only if its width is under a fifth of its energy, and this one's width is more than that energy. The lowest zero that is sharp, or has little loss, is the plasmon at 13.45 eV.", "For light polarised along a, the ε₂ of the transitions between bands is already over 1 at 0.3 eV, the lowest energy that is looked at, so no onset is given. A clear window, in which it stays under 1 just above the plasmon, is looked for only where the plasmon lies under 5 eV.", "At 633 nm, by axis, ε is −4.9 + 19i along a, −7.8 + 19i along b and 0.53 + 19i along c. Depending on the polarisation, it reflects 58% along a, 62% along b and 52% along c, a contrast of 10 points.", "The absorption of a small sphere of it in water has no strong, clear peak between 0.5 and 5 eV, but rises to 67 μm² per μm³ by 5 eV. The sphere's plasmon needs ε₁ near −3.5 and a small ε₂.", "From 4.59 eV to 5.04 eV, ε₁ is negative for one polarisation and positive for another, and that is the widest of several such stretches. But to count as hyperbolic it has to be larger in size than ε₂ in both, and no such range is 0.05 eV wide. Within that stretch it comes nearest at 4.78 eV, where ε is −0.45 + 5.0i along a, 0.40 + 4.8i along b and −0.06 + 5.2i along c."]}, "run_times": {"this_property": ["r²SCAN single point with independent-particle optics (18 atoms, 192 k-points, 299 bands, k·p interpolation between the k-points): 3.9 min on 16 vCPUs (Intel Xeon)."]}}